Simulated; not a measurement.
{"formula": "CaY2Cu3", "space_group": "P4/mmm", "property": "optical response and colour of a metal", "method": {"name": "r²SCAN", "program": "dft", "known_error": "In our tests on 21 metals, its reflectance near 633 nm missed the measured one by 4 percentage points in the median, but by 19 to 28 in copper, TiN and AuAl₂, and in an earlier test by 38 in VN."}, "notes": ["The spectrum is that of independent particles, without local fields or spin–orbit coupling. The free electrons' damping isn't calculated, but taken as 0.1 eV. The transitions between bands are smeared by 0.1 eV, and their lifetimes, which would smooth peaks and dips, are left out.", "A reflectance is a flat surface's at normal incidence, and the colour is that of its mirror reflection in daylight. They and ε are means over polarisations. The film is free-standing and has that mean ε, and the sunlight is AM1.5G. The sphere is far smaller than the wavelength, and a value for a range is a mean over photon energy. The dip is the lowest clear local minimum from 390 to 750 nm, and its place is only rough.", "r²SCAN puts the filled d bands of Cu too high, so any transitions from them begin too low, in a true metal by some tenths of an eV.", "The lowest plasmon is taken as the first energy at which ε₁ rises through zero with an ε₂ under 2, or under 5 if that zero is sharp. The strongest peak of energy loss can lie far higher. Over 8 eV ε₁ often grazes zero, so the plasmon can be many eV wide, and another zero could have counted. Its energy hasn't been tested against measurement."], "values": {"unscreened_plasma_energy_of_free_electrons_eV": 4.94, "least_unscreened_plasma_energy_over_polarisations_eV": 4.2, "polarisation_of_plasmon_and_onset": "across c", "lowest_plasmon_eV": 10.2, "interband_onset_eV": null, "reflectance_percent": {"450 nm": 31, "550 nm": 42, "633 nm": 50, "650 nm": 56}, "permittivity_at_633_nm": {"ε1": -3.3, "ε2": 5.3}, "dip_in_reflectance": {"wavelength_nm": 440, "reflectance_percent": 31}, "interband_ε2": {"0.5 eV": 54, "0.75 eV": 43, "1 eV": 25, "1.25 eV": 11, "1.5 eV": 7.3, "2 eV": 5.3, "3 eV": 7.0, "5 eV": 6.9}, "plasmonic_quality_−ε1/ε2_at_633_nm": 0.62, "colour_CIELAB": {"L*": 70, "a*": 2, "b*": 13, "C*": 13}, "sunlight_absorbed_by_an_opaque_piece_percent": 37, "daylight_through_a_10_nm_film_percent": 53, "width_of_hyperbolic_range_eV": 0.0, "absorption_of_a_small_sphere_in_water_um2_per_um3": {"400 to 700 nm": 32, "700 to 1350 nm": 6.2}, "mean_interband_ε2_from_800_to_2500_nm": 26}, "structure": {"cell": {"a": 3.485, "c": 10.494}, "sites": [["Ca", "1a", 0, 0, 0], ["Y", "2g", 0, 0, 0.335], ["Cu", "1d", 0.5, 0.5, 0.5], ["Cu", "2h", 0.5, 0.5, 0.186]], "relaxed_in": "r²SCAN", "starting_structure": "a calculated one from the Alexandria database"}, "ground_state": {"method": "r²SCAN", "program": "dft", "energy_above_hull_meV_per_atom": 51, "magnetic_order": "none"}, "notes_on_the_results": {"notes": ["The free electrons' plasma energy is 4.94 eV (5.3 across c and 4.2 along c). The plasmon is given for light polarised across c, where the crystal conducts best. That polarisation's ε₁ first rises through zero at 2.57 eV, but with an ε₂ of 6.1 that is too damped to count as a plasmon. The lowest zero that is sharp, or has little loss, is the plasmon at 10.20 eV.", "Up to 8 eV, the mean ε₂ of the transitions between bands has a local peak of 8.8 at 4.3 eV. For light polarised across c, the ε₂ of the transitions between bands is already over 1 at 0.3 eV, the lowest energy that is looked at, so no onset is given. A clear window, in which it stays under 1 just above the plasmon, is looked for only where the plasmon lies under 5 eV.", "At 633 nm, depending on the polarisation, it reflects 53% across c and 46% along c, a contrast of 7 points.", "Between 0.5 and 5 eV, a small sphere of it in water absorbs with its most prominent peak at 1.94 eV, where its cross-section for each volume is 40 μm² per μm³ and ε is −4.0 + 4.7i for the polarisation that absorbs most. By 5 eV that cross-section has risen further, to 77. The sphere's plasmon needs ε₁ near −3.5 and a small ε₂."]}, "run_times": {"this_property": ["r²SCAN single point with independent-particle optics (6 atoms, 486 k-points, 99 bands, k·p interpolation between the k-points): 56 s on 4 vCPUs (AMD EPYC)."]}}